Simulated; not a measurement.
{"formula": "TlGdZnSe3", "space_group": "Cmcm", "property": "magnetic ground state among collinear orders", "method": {"name": "r²SCAN+rVV10", "program": "dft", "known_error": "On compounds whose moments are Gd's in our tests, it told rightly whether a magnet has a net moment or is an antiferromagnet in 74 of 88, and gave a net moment to 14 of the 68 antiferromagnets. Its competing phases and elements may have used any of our builds. Put on one zero, their energies agreed within 0.13 meV per atom in nine of ten, but about one magnetic run in fifty ended in another state."}, "notes": ["The moments are spins alone, and a site's is that within a sphere whose radius is about 0.4 of its atom's shortest bond.", "The values with spin–orbit coupling rest on a further run, with no atom moved and the spins started along c. All the others leave it out.", "The gap in r²SCAN+rVV10 is typically 20 to 30% too narrow, by our tests.", "With spin–orbit coupling a gap in r²SCAN+rVV10 is usually too narrow, so it needn't be nearer the real one than the gap without."], "caution": "Some of these results are doubtful; see the notes after them.", "structure": {"cell": {"a": 4.111, "b": 14.351, "c": 10.936}, "sites": [["Tl", "4c", 0, 0.2512, 0.25], ["Gd", "4a", 0, 0, 0], ["Zn", "4c", 0, 0.5392, 0.25], ["Se", "4c", 0, 0.9347, 0.25], ["Se", "8f", 0, 0.3679, 0.5642]], "relaxed_in": "r²SCAN+rVV10", "starting_structure": "a calculated one from the Open Quantum Materials Database"}, "values": {"magnetic_order": "antiferromagnetic", "kind_of_order_is_decided_in_this_method": true, "net_moment_μB_per_formula_unit": 0.0, "site_moments_μB": {"Gd": [6.98, -6.98]}, "with_spin_orbit": {"sizes_of_spin_moments_μB": {"Gd": 6.96}}, "without_it_on_the_same_k_points": {"sizes_of_spin_moments_μB": {"Gd": 6.98}}, "list_of_orders": [{"order": "the ground state's order (spins opposed in all of the Gd–Gd pairs at 4.11 Å, all at 5.47 Å and half at 7.46 Å)", "energy_meV_per_magnetic_atom": -2.5}, {"order": "spins opposed in all of the Gd–Gd pairs at 4.11 Å, half at 5.47 Å and half at 7.46 Å", "energy_meV_per_magnetic_atom": -1.9}, {"order": "spins opposed in all of the Gd–Gd pairs at 4.11 Å, none at 5.47 Å and half at 7.46 Å", "energy_meV_per_magnetic_atom": -1.4}, {"order": "spins opposed in none of the Gd–Gd pairs at 4.11 Å, all at 5.47 Å and none at 7.46 Å", "energy_meV_per_magnetic_atom": -1.3}, {"order": "parallel spins", "energy_meV_per_magnetic_atom": 0}]}, "ground_state": {"method": "r²SCAN+rVV10", "program": "dft", "energy_above_hull_meV_per_atom": 31}, "notes_on_the_results": {"notes": ["By their coarse meshes of k-points, the list's energies can be several meV off.", "Spins are opposed in all of the Gd–Gd pairs at 4.11 Å and in all at 5.47 Å. The spins form alternating (112) layers, 3.2 Å apart. The pairs that Se bridges at over 140° are Gd–Se–Gd at 5.47 Å (142°), all opposed.", "This is the lowest state found from nine collinear starts. The list's distances and energies, per Gd, are from rougher runs with fewer k-points, on the structure relaxed from parallel spins. With the full k-points, and relaxed only where that promised a gain, this state lies 2.2 meV per Gd below parallel spins. Relaxing this order promised next to no gain, so its structure is the one to which the parallel start relaxed. The list leaves out further states, from −1.3 up.", "The ground state's band edges weren't searched for again with spin–orbit coupling, so its gap with that may be too wide."]}}